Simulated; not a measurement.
{"material": "amorphous Dy₀.₆Hf₀.₄O₁.₇ on SiGe₃", "family": "amorphous insulators on silicon, germanium and other cubic channels", "design": {"channel": "SiGe3", "host": "Dy", "guest": "Hf", "share": 0.4, "nitrogen": 0}, "what": "band alignment of amorphous Dy₀.₆Hf₀.₄O₁.₇ and SiGe₃(001), as the mean of 10 stacks", "method": "A stack is periodic, with two abrupt interfaces on SiGe₃(001), and has no native oxide, interlayer, hydrogen or fixed charge. The insulator has just enough extra anions to take the electrons of the faces' cut bonds. The channel is an unstrained, ordered cell of eight atoms, and not a random alloy. The insulator was melted and quenched between the faces by the learned potential PET-MAD, with every mass set to 25 u, under restraints that keep the channel whole, its back bonds free of anions, the anions apart and the film unpolarised. Then r²SCAN relaxed it for up to about eight steps at one k-point, with the channel's inner planes held, and lined up the two sides by the potentials at their atoms. The insulator's edges are medians over 6 cells of the glass alone, which PET-MAD quenched and r²SCAN relaxed. They are from PBE0 with 1/ε∞ of exact exchange, in one snapshot of PET-MAD's zero-point and 300 K vibrations. The channel's edges are HSE06's at r²SCAN's lattice, with the valence edge raised as spin–orbit coupling raises r²SCAN's. The code is our DFT code, but for the channel's lattice and spin–orbit shift and the glass's ε∞, which are VASP's. The optical permittivity is from r²SCAN in VASP.", "check_against_measurements": {"summary": "This method failed its check, against internal photoemission from one group on 12 channels and photoemission from seven groups on silicon. Between channels, a change in the insulator's conduction edge over the channel's valence edge was 0.68 eV off (root mean square), where 0.5 was allowed and predicting no change gives 0.70. A change of insulator was 0.69 eV off for electrons, against 0.64, and 0.87 for holes, against 0.92. Without silica, both were about twice as far off as predicting no change. Against internal photoemission, the conduction edges of insulators other than silica lay 0.5 eV too low on silicon, on average, and 0.5 eV too high on germanium. Barriers for holes were 0.7 eV too high on average, and Al₂O₃'s and HfO₂'s on silicon 0.9 to 2.3 eV too high. Nine of the alloy channels weren't compared, SiGe among them. The channel's gap, which the barrier for electrons subtracts, is unchecked, as are the density, the permittivity and the bonds.", "properties": {}}, "known_limit": "Where our DFT code holds a lanthanide's 4f shell in the core, it uses pslibrary's PAW files with an added f projector. That projector was set by agreement with VASP, so a repeat in VASP isn't wholly independent.", "caveats": ["The potential feels no long-range field, and it sets where the ions near the interface end up, and so the interface's dipole. Melting eight pairs again in r²SCAN moved their mean barriers by up to 0.7 eV, and the standard errors leave that out.", "A stack has a gap if r²SCAN gives it over 0.3 eV at its one k-point. The others are averaged in, and the mean is unsound if they are the majority.", "The learned potential treated Dy as Y. DFT has Dy with its 4f shell in the core, so the edges leave out any 4f levels.", "By our own rule, a cell is partly crystallised if its cations' strongest Bragg peak is over half a perfect crystal's. Glassy ones have 0.15 to 0.4 of it, and some lie between.", "The hybrid's gaps of these glasses can miss those of real films by about 2 eV either way. Silica's is 9.9 eV against a measured 8.9 (Afanas'ev and Stesmans, 2000)."], "percent_of_stacks_with_a_gap": 70.0, "channel_gap_ev": 0.817, "values": {"electron_barrier_ev": 2.362, "hole_barrier_ev": 2.882, "insulator_gap_ev": 6.062, "density_g_cm3": 8.341, "optical_permittivity": 3.809}, "standard_errors_of_sampling": {"electron_barrier_ev": 0.12, "hole_barrier_ev": 0.114, "insulator_gap_ev": 0.049, "density_g_cm3": 0.079, "optical_permittivity": 0.029}, "standard_deviation_between_stacks_ev": 0.331, "with_the_glass_edges_from": {"r2scan": {"electron_barrier_ev": 1.733, "hole_barrier_ev": 1.887}, "hse06": {"electron_barrier_ev": 2.067, "hole_barrier_ev": 2.564}, "dielectric_dependent_pbe0_at_rest": {"electron_barrier_ev": 2.446, "hole_barrier_ev": 3.03}}, "partly_crystallised_but_counted_with_the_rest": {"stacks": "0 of 10", "cells_of_the_glass": "0 of 6"}, "definitions": "The barrier for holes is the channel's valence edge less the insulator's, and that for electrons is the insulator's conduction edge less the channel's. By our own rule, the glass's valence edge passes over one filled level for every 20 anions, which in oxides usually puts it 0.2 to 0.7 eV under the highest, and with nitrogen can put it further. Its conduction edge passes over up to as many empty levels that are spread over fewer than ten atoms.", "run_times": ["r²SCAN and HSE06 on the channel's crystal in our DFT code (8 atoms): 227 s on 16 vCPUs (AMD EPYC).", "melt, quench and vibrations of the glass with PET-MAD, 6 runs (100 atoms): 856 to 1,541 s each on 4 vCPUs (AMD EPYC, Intel Xeon).", "r²SCAN relaxation of the glass in our DFT code, 6 runs (100 atoms): 119 to 404 s each on 16 vCPUs (AMD EPYC, Intel Xeon).", "levels of the glass in our DFT code, once with HSE06 and twice with dielectric-dependent PBE0, 6 runs (100 atoms): 365 to 754 s each on 16 vCPUs (AMD EPYC).", "melt and quench of the insulator on the channel with PET-MAD, 10 runs (220 atoms): 492 to 1,207 s each on 16 vCPUs (AMD EPYC, Intel Xeon).", "r²SCAN relaxation of the stack in our DFT code, 10 runs (220 atoms): 220 to 451 s each on 16 vCPUs (AMD EPYC)."]}